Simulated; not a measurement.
{"series": "the reactions of one bond (at Si159–O196, one of the stack's own Si–O bonds) in a stack of orthorhombic Hf₀.₅Zr₀.₅O₂(100) on amorphous SiO₂, by the reagent", "what_changes": "the reagent", "about": "These values are gathered from the members' own records, and the series may have further members that aren't given here. A pair of members is compared in the methods that have both. The methods disagree on it if two put it in opposite orders, each by more than any stated margin, and it's otherwise too close to tell if one is within that margin. Signs are counted likewise. A percentage is null where the mean size is within the margin. Agreement between methods doesn't show that they're right.", "quantities": [{"quantity": "the barrier from the start, in eV", "methods_and_checks": ["Plane-wave PAW DFT, with waves that fade out about a cutoff of 510 eV and end at 561, the one k-point (¼, ¼, ¼) and 0.01 eV of Gaussian smearing. A learned potential proposed each route, and r²SCAN and HSE06 each relaxed its ends and its elastic band, unless a member's note says otherwise. The other hybrids are single points on HSE06's path, and the other functionals on r²SCAN's. Each member has its own lowest route, so the partner atoms can differ, as well as what the series changes. A route has a start and an end. Each is this route's own local minimum, with the reactants or the products side by side, and their lowest form can lie well under it. Against 10 measured activation energies of H₂'s reaction with dangling bonds and of the H's loss, with zero-point terms, HSE06 was 0.35 eV off on average (16% of their size). That missed our marks, but beat predicting no change between like cases. The others' mean misses were: HISS 0.36 eV (17%), r²SCAN 0.39 eV (18%). At the Si and Ge of a channel, its barriers counted from H₂ in the gas were on average 0.33 eV too low (21%), and its energies to free an H atom 0.48 eV too high (18%). Some of the measured barriers count from H₂ dissolved in the oxide, which could move that first error by 0.1 eV (6%) either way. Those are all in Si, SiGe, SiC or SiO₂, and no other material's, passivant's or step's energy was checked."], "members": [{"member": "HCl", "note": "The step is Si–O + HCl → Si–Cl + H–O.", "HSE06": 3.04, "HISS": 3.12, "r²SCAN": 2.98, "r²SCAN+rVV10": 2.96, "RPBE": 2.93}, {"member": "H₂", "note": "The step is Si–O + H₂ → Si–H + H–O. In HSE06 and r²SCAN an atom over 5 Å away moves by over 0.4 Å between the ends, so the energies may include a change in the stack itself.", "HSE06": 2.73, "HISS": 2.82, "r²SCAN": 2.76, "r²SCAN+rVV10": 2.78, "RPBE": 2.73}], "agreement": {"margin": 0.05, "all methods": {"on_each_member's_sign": {"agree": 2, "disagree": 0}, "on_each_pair's_order": {"agree": 1, "disagree": 0}}, "HISS against HSE06": {"on_each_member's_sign": {"agree": 2, "disagree": 0}, "on_each_pair's_order": {"agree": 1, "disagree": 0}, "mean_difference": 0.085, "mean_absolute_difference_as_percent_of_the_mean_size": 2.9, "mean_absolute_difference_in_changes_between_members_as_percent_of_their_mean_size": 3.2}, "r²SCAN against HSE06": {"on_each_member's_sign": {"agree": 2, "disagree": 0}, "on_each_pair's_order": {"agree": 1, "disagree": 0}, "mean_difference": -0.015, "mean_absolute_difference_as_percent_of_the_mean_size": 1.6, "mean_absolute_difference_in_changes_between_members_as_percent_of_their_mean_size": 29.0}, "r²SCAN+rVV10 against HSE06": {"on_each_member's_sign": {"agree": 2, "disagree": 0}, "on_each_pair's_order": {"agree": 1, "disagree": 0}, "mean_difference": -0.015, "mean_absolute_difference_as_percent_of_the_mean_size": 2.3, "mean_absolute_difference_in_changes_between_members_as_percent_of_their_mean_size": 41.9}, "RPBE against HSE06": {"on_each_member's_sign": {"agree": 2, "disagree": 0}, "on_each_pair's_order": {"agree": 1, "disagree": 0}, "mean_difference": -0.055, "mean_absolute_difference_as_percent_of_the_mean_size": 1.9, "mean_absolute_difference_in_changes_between_members_as_percent_of_their_mean_size": 35.5}}}, {"quantity": "the reverse barrier, in eV", "methods_and_checks": ["Plane-wave PAW DFT, with waves that fade out about a cutoff of 510 eV and end at 561, the one k-point (¼, ¼, ¼) and 0.01 eV of Gaussian smearing. A learned potential proposed each route, and r²SCAN and HSE06 each relaxed its ends and its elastic band, unless a member's note says otherwise. The other hybrids are single points on HSE06's path, and the other functionals on r²SCAN's. Each member has its own lowest route, so the partner atoms can differ, as well as what the series changes. A route has a start and an end. Each is this route's own local minimum, with the reactants or the products side by side, and their lowest form can lie well under it. Against 10 measured activation energies of H₂'s reaction with dangling bonds and of the H's loss, with zero-point terms, HSE06 was 0.35 eV off on average (16% of their size). That missed our marks, but beat predicting no change between like cases. The others' mean misses were: HISS 0.36 eV (17%), r²SCAN 0.39 eV (18%). At the Si and Ge of a channel, its barriers counted from H₂ in the gas were on average 0.33 eV too low (21%), and its energies to free an H atom 0.48 eV too high (18%). Some of the measured barriers count from H₂ dissolved in the oxide, which could move that first error by 0.1 eV (6%) either way. Those are all in Si, SiGe, SiC or SiO₂, and no other material's, passivant's or step's energy was checked."], "members": [{"member": "HCl", "note": "The step is Si–O + HCl → Si–Cl + H–O.", "HSE06": 2.05, "HISS": 2.17, "r²SCAN": 2.01, "r²SCAN+rVV10": 2.0, "RPBE": 1.76}, {"member": "H₂", "note": "The step is Si–O + H₂ → Si–H + H–O. In HSE06 and r²SCAN an atom over 5 Å away moves by over 0.4 Å between the ends, so the energies may include a change in the stack itself.", "HSE06": 0.67, "HISS": 0.68, "r²SCAN": 0.58, "r²SCAN+rVV10": 0.57, "RPBE": 0.6}], "agreement": {"margin": 0.05, "all methods": {"on_each_member's_sign": {"agree": 2, "disagree": 0}, "on_each_pair's_order": {"agree": 1, "disagree": 0}}, "HISS against HSE06": {"on_each_member's_sign": {"agree": 2, "disagree": 0}, "on_each_pair's_order": {"agree": 1, "disagree": 0}, "mean_difference": 0.065, "mean_absolute_difference_as_percent_of_the_mean_size": 4.8, "mean_absolute_difference_in_changes_between_members_as_percent_of_their_mean_size": 8.0}, "r²SCAN against HSE06": {"on_each_member's_sign": {"agree": 2, "disagree": 0}, "on_each_pair's_order": {"agree": 1, "disagree": 0}, "mean_difference": -0.065, "mean_absolute_difference_as_percent_of_the_mean_size": 4.8, "mean_absolute_difference_in_changes_between_members_as_percent_of_their_mean_size": 3.6}, "r²SCAN+rVV10 against HSE06": {"on_each_member's_sign": {"agree": 2, "disagree": 0}, "on_each_pair's_order": {"agree": 1, "disagree": 0}, "mean_difference": -0.075, "mean_absolute_difference_as_percent_of_the_mean_size": 5.5, "mean_absolute_difference_in_changes_between_members_as_percent_of_their_mean_size": 3.6}, "RPBE against HSE06": {"on_each_member's_sign": {"agree": 2, "disagree": 0}, "on_each_pair's_order": {"agree": 1, "disagree": 0}, "mean_difference": -0.18, "mean_absolute_difference_as_percent_of_the_mean_size": 13.2, "mean_absolute_difference_in_changes_between_members_as_percent_of_their_mean_size": 15.9}}}, {"quantity": "the reaction energy, in eV", "methods_and_checks": ["Plane-wave PAW DFT, with waves that fade out about a cutoff of 510 eV and end at 561, the one k-point (¼, ¼, ¼) and 0.01 eV of Gaussian smearing. A learned potential proposed each route, and r²SCAN and HSE06 each relaxed its ends and its elastic band, unless a member's note says otherwise. The other hybrids are single points on HSE06's path, and the other functionals on r²SCAN's. Each member has its own lowest route, so the partner atoms can differ, as well as what the series changes. A route has a start and an end. Each is this route's own local minimum, with the reactants or the products side by side, and their lowest form can lie well under it. Against 10 measured activation energies of H₂'s reaction with dangling bonds and of the H's loss, with zero-point terms, HSE06 was 0.35 eV off on average (16% of their size). That missed our marks, but beat predicting no change between like cases. The others' mean misses were: HISS 0.36 eV (17%), r²SCAN 0.39 eV (18%). At the Si and Ge of a channel, its barriers counted from H₂ in the gas were on average 0.33 eV too low (21%), and its energies to free an H atom 0.48 eV too high (18%). Some of the measured barriers count from H₂ dissolved in the oxide, which could move that first error by 0.1 eV (6%) either way. Those are all in Si, SiGe, SiC or SiO₂, and no other material's, passivant's or step's energy was checked."], "members": [{"member": "HCl", "note": "The step is Si–O + HCl → Si–Cl + H–O.", "HSE06": 0.99, "HISS": 0.95, "r²SCAN": 0.97, "r²SCAN+rVV10": 0.96, "RPBE": 1.17}, {"member": "H₂", "note": "The step is Si–O + H₂ → Si–H + H–O. In HSE06 and r²SCAN an atom over 5 Å away moves by over 0.4 Å between the ends, so the energies may include a change in the stack itself.", "HSE06": 2.07, "HISS": 2.14, "r²SCAN": 2.17, "r²SCAN+rVV10": 2.21, "RPBE": 2.13}], "agreement": {"margin": 0.05, "all methods": {"on_each_member's_sign": {"agree": 2, "disagree": 0}, "on_each_pair's_order": {"agree": 1, "disagree": 0}}, "HISS against HSE06": {"on_each_member's_sign": {"agree": 2, "disagree": 0}, "on_each_pair's_order": {"agree": 1, "disagree": 0}, "mean_difference": 0.015, "mean_absolute_difference_as_percent_of_the_mean_size": 3.6, "mean_absolute_difference_in_changes_between_members_as_percent_of_their_mean_size": 10.2}, "r²SCAN against HSE06": {"on_each_member's_sign": {"agree": 2, "disagree": 0}, "on_each_pair's_order": {"agree": 1, "disagree": 0}, "mean_difference": 0.04, "mean_absolute_difference_as_percent_of_the_mean_size": 3.9, "mean_absolute_difference_in_changes_between_members_as_percent_of_their_mean_size": 11.1}, "r²SCAN+rVV10 against HSE06": {"on_each_member's_sign": {"agree": 2, "disagree": 0}, "on_each_pair's_order": {"agree": 1, "disagree": 0}, "mean_difference": 0.055, "mean_absolute_difference_as_percent_of_the_mean_size": 5.6, "mean_absolute_difference_in_changes_between_members_as_percent_of_their_mean_size": 15.7}, "RPBE against HSE06": {"on_each_member's_sign": {"agree": 2, "disagree": 0}, "on_each_pair's_order": {"agree": 1, "disagree": 0}, "mean_difference": 0.12, "mean_absolute_difference_as_percent_of_the_mean_size": 7.8, "mean_absolute_difference_in_changes_between_members_as_percent_of_their_mean_size": 11.1}}}, {"quantity": "the top's height over the separated reactants, with the site neutral, any molecule in the gas and any carrier at the band edge of orthorhombic Hf₀.₅Zr₀.₅O₂, in eV", "methods_and_checks": ["Plane-wave PAW DFT, with waves that fade out about a cutoff of 510 eV and end at 561, the one k-point (¼, ¼, ¼) and 0.01 eV of Gaussian smearing. A learned potential proposed each route, and r²SCAN and HSE06 each relaxed its ends and its elastic band, unless a member's note says otherwise. The other hybrids are single points on HSE06's path, and the other functionals on r²SCAN's. Each member has its own lowest route, so the partner atoms can differ, as well as what the series changes. A route has a start and an end. Each is this route's own local minimum, with the reactants or the products side by side, and their lowest form can lie well under it. Against 10 measured activation energies of H₂'s reaction with dangling bonds and of the H's loss, with zero-point terms, HSE06 was 0.35 eV off on average (16% of their size). That missed our marks, but beat predicting no change between like cases. The others' mean misses were: HISS 0.36 eV (17%), r²SCAN 0.39 eV (18%). At the Si and Ge of a channel, its barriers counted from H₂ in the gas were on average 0.33 eV too low (21%), and its energies to free an H atom 0.48 eV too high (18%). Some of the measured barriers count from H₂ dissolved in the oxide, which could move that first error by 0.1 eV (6%) either way. Those are all in Si, SiGe, SiC or SiO₂, and no other material's, passivant's or step's energy was checked."], "members": [{"member": "HCl", "note": "The step is Si–O + HCl → Si–Cl + H–O.", "HSE06": 3.02, "HISS": 3.05, "r²SCAN": 2.75, "r²SCAN+rVV10": 2.43, "RPBE": 3.32}, {"member": "H₂", "note": "The step is Si–O + H₂ → Si–H + H–O. In HSE06 and r²SCAN an atom over 5 Å away moves by over 0.4 Å between the ends, so the energies may include a change in the stack itself.", "HSE06": 2.72, "HISS": 2.78, "r²SCAN": 2.69, "r²SCAN+rVV10": 2.62, "RPBE": 2.83}], "agreement": {"margin": 0.05, "all methods": {"on_each_member's_sign": {"agree": 2, "disagree": 0}, "on_each_pair's_order": {"agree": 0, "disagree": 1}}, "HISS against HSE06": {"on_each_member's_sign": {"agree": 2, "disagree": 0}, "on_each_pair's_order": {"agree": 1, "disagree": 0}, "mean_difference": 0.045, "mean_absolute_difference_as_percent_of_the_mean_size": 1.6, "mean_absolute_difference_in_changes_between_members_as_percent_of_their_mean_size": 10.0}, "r²SCAN against HSE06": {"on_each_member's_sign": {"agree": 2, "disagree": 0}, "on_each_pair's_order": {"agree": 1, "disagree": 0}, "mean_difference": -0.15, "mean_absolute_difference_as_percent_of_the_mean_size": 5.2, "mean_absolute_difference_in_changes_between_members_as_percent_of_their_mean_size": 80.0}, "r²SCAN+rVV10 against HSE06": {"on_each_member's_sign": {"agree": 2, "disagree": 0}, "on_each_pair's_order": {"agree": 0, "disagree": 1}, "mean_difference": -0.345, "mean_absolute_difference_as_percent_of_the_mean_size": 12.0, "mean_absolute_difference_in_changes_between_members_as_percent_of_their_mean_size": 163.3}, "RPBE against HSE06": {"on_each_member's_sign": {"agree": 2, "disagree": 0}, "on_each_pair's_order": {"agree": 1, "disagree": 0}, "mean_difference": 0.205, "mean_absolute_difference_as_percent_of_the_mean_size": 7.1, "mean_absolute_difference_in_changes_between_members_as_percent_of_their_mean_size": 63.3}}}]}